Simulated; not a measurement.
{"material": "amorphous Ge₆₁Ti₃₉ oxide", "family": "optical oxide films and glasses", "design": {"base": "Ti", "second": "Ge", "second_percent": 61, "third": null, "third_percent": 0, "fourth": null, "fourth_percent": 0}, "nominal_atomic_percent": {"Ge": 20.33, "O": 66.67, "Ti": 13.0}, "method": "One cell of this glass, which learned potentials quenched from the melt and DFT then relaxed. One cell's values scatter about the glass's. Springs kept the hot anions from pairing. So fast a quench leaves more disorder than a real glass has, and the composition may really crystallise or unmix. VASP then calculated the cells in r²SCAN+rVV10 at one k-point, without spin. A cell counts as relaxed if no force is over 0.15 eV/Å. A learned potential proposes how the ions follow a strain or a field, and directions in which it slides are pinned. That can leave one cell's modulus a fifth too high. The moduli are Voigt's averages, an upper bound. Neighbours are counted within 1.32 times the cation's usual distance to its three nearest anions, and their means are over the cations. The mean bond length averages each kind of bond's median. The formation energy is from the elements' crystals and molecules, whose runs had their own cutoff and k-meshes, with no correction. The electrons' responses are plain r²SCAN's. The spectrum is of independent electrons on a finer mesh, with the empty bands raised by HSE06's shift. Tauc's line is fitted where α is 30,000 to 200,000 per cm, and no gap is given where it ends well below the cells' lowest transitions. The index is at 633 nm, from ε∞ in a finite field, with that spectrum's dispersion.", "check_against_measurements": {"summary": "Against measurements on dense films and bulk glasses of oxides and oxynitrides, this method's mean error, and its root-mean-square error in a change, were: density 1% low and 5% (45 cases); Young's modulus 18% low and 21% (29 cases); index 1% high and 3% (34 cases); dielectric constant κ 3% low and 37% (76 cases); Tauc gap 13% low and 23% (31 cases, and 1 with no value). Over amorphous materials of all sorts, they were 1% high and 2% for 50 bond lengths, and 1% high and 13% for 53 coordination numbers. No formation energy or thermal conductivity was compared.", "properties": {"density": {"bar": "met", "least_change_taken_as_resolved": "12%"}, "Young's modulus": {"bar": "missed, with an error in a change of 21% (23% among films), against a bar of 11% and 64% for predicting no change", "least_change_taken_as_resolved": "26%"}, "refractive index": {"bar": "missed, with an error in a change of 4.1% among films, against a bar of 3.5% and 19% for predicting no change", "least_change_taken_as_resolved": "7%"}, "dielectric constant κ": {"bar": "missed, with an error in a change of 37% (45% among films), against a bar of 15% and 90% for predicting no change", "least_change_taken_as_resolved": "57%"}, "Tauc gap": {"bar": "missed, with an error in a change of 23%, against a bar of 9% and 39% for predicting no change", "least_change_taken_as_resolved": "26%"}, "mean bond length": {"bar": "missed, with an error in a change of 2.7% among films, against a bar of 2% and 22% for predicting no change", "least_change_taken_as_resolved": "4%"}, "mean coordination number": {"bar": "missed, with an error in a change of 13% (15% among films), against a bar of 10% and 69% for predicting no change", "least_change_taken_as_resolved": "17%"}}}, "atoms_in_the_cell": {"Ge": 20, "O": 66, "Ti": 13}, "density_g_per_cm3": 3.876, "youngs_modulus_gpa": 55.931, "mean_coordination": 4.515, "mean_bond_length_angstrom": 1.803, "formation_energy_ev_per_atom": -2.314, "bulk_modulus_gpa": 41.889, "shear_modulus_gpa": 21.891, "failures": [], "structure_from_the_learned_potential": {"cubic_cell_side_angstrom": 11.037, "positions_angstrom": {"Ge": [[8.161, 9.822, 9.523], [7.473, 1.757, 9.404], [10.873, 3.414, 8.746], [9.198, 7.61, 8.252], [4.889, 3.719, 8.972], [6.932, 5.459, 1.517], [3.104, 2.176, 0.35], [11.011, 0.398, 9.736], [9.456, 6.689, 5.135], [3.081, 2.325, 6.228], [6.945, 5.077, 4.586], [6.935, 10.818, 4.713], [5.502, 8.485, 6.312], [3.717, 8.432, 2.15], [2.716, 10.146, 10.532], [4.127, 6.496, 4.354], [0.53, 2.62, 2.068], [0.464, 0.822, 6.855], [6.402, 6.547, 8.744], [2.55, 4.902, 7.851]], "O": [[10.004, 3.303, 1.749], [3.887, 3.678, 7.472], [0.934, 0.023, 8.33], [6.97, 0.116, 8.94], [10.316, 10.884, 6.052], [5.145, 9.453, 1.894], [4.684, 7.009, 2.808], [1.818, 9.066, 6.371], [6.062, 0.717, 3.532], [10.768, 5.592, 4.829], [1.497, 4.102, 9.022], [5.651, 7.377, 10.029], [5.304, 5.421, 5.075], [3.804, 1.583, 1.832], [7.687, 7.05, 1.415], [10.81, 2.105, 10.101], [3.827, 7.843, 0.459], [7.333, 9.534, 0.01], [2.462, 9.76, 1.291], [6.585, 9.124, 5.09], [3.881, 5.411, 9.141], [6.319, 4.757, 8.629], [5.847, 2.199, 8.745], [8.024, 6.415, 4.195], [4.072, 7.964, 5.39], [9.338, 0.07, 9.372], [1.702, 3.108, 0.871], [1.896, 3.824, 6.304], [10.093, 9.214, 1.869], [7.96, 1.857, 0.015], [10.117, 4.655, 7.652], [2.419, 9.002, 9.238], [10.526, 6.63, 0.836], [10.783, 2.301, 7.368], [0.931, 6.8, 9.473], [2.526, 0.887, 10.353], [0.277, 0.9, 1.969], [8.49, 3.036, 8.727], [5.03, 9.684, 7.455], [4.529, 10.213, 10.349], [1.017, 3.224, 3.622], [9.368, 8.37, 10.044], [8.528, 10.789, 4.031], [1.765, 1.176, 5.767], [7.899, 4.544, 0.398], [6.845, 4.438, 2.955], [3.609, 10.68, 4.253], [10.731, 8.187, 7.694], [10.332, 4.45, 10.207], [7.911, 8.839, 8.069], [2.361, 5.644, 0.531], [2.639, 5.597, 4.266], [2.464, 8.204, 3.365], [3.964, 2.464, 4.727], [7.681, 4.217, 5.937], [0.801, 10.15, 3.781], [0.618, 10.282, 10.871], [5.341, 5.331, 0.799], [3.884, 1.153, 7.279], [6.549, 0.64, 6.211], [9.962, 8.295, 4.818], [4.173, 3.249, 10.523], [8.811, 6.575, 6.751], [6.006, 7.023, 7.12], [8.182, 6.242, 8.975], [2.214, 6.453, 7.178]], "Ti": [[10.093, 10.022, 4.513], [0.602, 10.195, 1.787], [1.492, 8.044, 7.983], [8.355, 4.648, 7.614], [0.695, 5.699, 10.744], [9.138, 3.319, 0.168], [3.979, 6.073, 10.95], [2.356, 9.448, 4.729], [5.472, 0.403, 7.623], [4.325, 1.132, 3.516], [5.557, 9.036, 0.157], [9.266, 7.863, 0.834], [1.242, 4.62, 4.731]]}}, "structure_relaxed_by_dft": {"cubic_cell_side_angstrom": 11.028, "positions_angstrom": {"Ge": [[8.151, 9.814, 9.511], [7.468, 1.756, 9.393], [10.867, 3.399, 8.755], [9.216, 7.61, 8.251], [4.889, 3.722, 8.955], [6.915, 5.479, 1.524], [3.098, 2.183, 0.339], [11.013, 0.393, 9.739], [9.447, 6.683, 5.12], [3.081, 2.321, 6.23], [6.914, 5.094, 4.597], [6.917, 10.797, 4.694], [5.491, 8.474, 6.313], [3.731, 8.436, 2.161], [2.701, 10.146, 10.52], [4.092, 6.493, 4.356], [0.529, 2.617, 2.056], [0.477, 0.79, 6.86], [6.412, 6.554, 8.738], [2.542, 4.898, 7.83]], "O": [[9.993, 3.311, 1.754], [3.888, 3.669, 7.445], [0.933, 10.998, 8.331], [6.959, 0.111, 8.929], [10.296, 10.861, 6.06], [5.155, 9.471, 1.9], [4.7, 7.017, 2.824], [1.819, 9.102, 6.379], [6.065, 0.729, 3.514], [10.724, 5.548, 4.796], [1.498, 4.107, 9.026], [5.649, 7.386, 10.017], [5.265, 5.41, 5.085], [3.778, 1.556, 1.818], [7.69, 7.067, 1.417], [10.805, 2.099, 10.118], [3.843, 7.85, 0.469], [7.324, 9.534, 0.012], [2.47, 9.755, 1.302], [6.55, 9.102, 5.058], [3.876, 5.406, 9.119], [6.326, 4.759, 8.637], [5.846, 2.199, 8.719], [7.986, 6.443, 4.205], [4.04, 7.957, 5.408], [9.328, 0.077, 9.39], [1.701, 3.132, 0.866], [1.873, 3.819, 6.304], [10.099, 9.206, 1.861], [7.938, 1.879, 0.022], [10.128, 4.638, 7.639], [2.446, 8.964, 9.238], [10.529, 6.612, 0.84], [10.78, 2.264, 7.393], [0.92, 6.802, 9.453], [2.504, 0.903, 10.325], [0.277, 0.892, 1.953], [8.496, 3.032, 8.721], [5.018, 9.657, 7.477], [4.519, 10.23, 10.336], [1.036, 3.192, 3.622], [9.368, 8.359, 10.04], [8.52, 10.745, 4.023], [1.764, 1.166, 5.761], [7.891, 4.579, 0.394], [6.819, 4.449, 2.96], [3.627, 10.661, 4.262], [10.735, 8.218, 7.68], [10.318, 4.451, 10.203], [7.908, 8.825, 8.055], [2.36, 5.659, 0.52], [2.604, 5.594, 4.248], [2.46, 8.186, 3.367], [3.967, 2.449, 4.723], [7.668, 4.244, 5.949], [0.813, 10.151, 3.776], [0.645, 10.249, 10.859], [5.331, 5.343, 0.784], [3.859, 1.136, 7.297], [6.518, 0.618, 6.203], [10.013, 8.269, 4.788], [4.186, 3.246, 10.517], [8.832, 6.577, 6.751], [6.018, 7.003, 7.102], [8.194, 6.234, 8.972], [2.212, 6.463, 7.161]], "Ti": [[10.099, 10.012, 4.515], [0.617, 10.173, 1.798], [1.506, 8.057, 7.958], [8.363, 4.647, 7.615], [0.703, 5.694, 10.722], [9.118, 3.336, 0.175], [3.976, 6.093, 10.923], [2.363, 9.441, 4.729], [5.45, 0.389, 7.627], [4.32, 1.13, 3.501], [5.552, 9.058, 0.161], [9.277, 7.849, 0.835], [1.221, 4.597, 4.725]]}}, "run_times": ["melt and quench on the learned potential PET-MAD-S 1.6 (with VASP's single points, to correct its pressure), 6 runs (99 to 102 atoms): 5,561 to 8,067 s each on 4 vCPUs (Intel Xeon).", "r²SCAN+rVV10 relaxation in VASP, 6 runs (99 to 102 atoms): 978 to 2,380 s each on 16 vCPUs (AMD EPYC).", "r²SCAN response to a field in VASP, 4 runs (99 to 102 atoms): 3,128 to 4,777 s each on 16 vCPUs (AMD EPYC, Intel Xeon).", "r²SCAN+rVV10 force constants in VASP, 4 runs (99 to 102 atoms): 1,084 to 1,682 s each on 16 vCPUs (AMD EPYC, Intel Xeon).", "r²SCAN+rVV10 elastic constants in VASP, 6 runs (99 to 102 atoms): 1,859 to 3,529 s each on 16 vCPUs (AMD EPYC, Intel Xeon).", "HSE06 levels in VASP, 4 runs (99 to 102 atoms): 279 to 419 s each on 16 vCPUs (AMD EPYC).", "r²SCAN optical spectrum in VASP, 4 runs (99 to 102 atoms): 556 to 1,495 s each on 16 vCPUs (AMD EPYC, Intel Xeon).", "r²SCAN response to a field in VASP (again, by damped steps, as the Born charges had missed their sum rule) (102 atoms): 4,621 s on 16 vCPUs (AMD EPYC)."]}